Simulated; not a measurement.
{"formula": "Sn3AsTeS", "space_group": "P2_1/m", "property": "optical response and colour of a metal", "method": {"name": "r²SCAN+rVV10", "program": "dft", "known_error": "In our tests on 21 metals, its reflectance near 633 nm missed the measured one by 4 percentage points in the median, but by 19 to 28 in copper, TiN and AuAl₂, and in an earlier test by 38 in VN."}, "notes": ["The spectrum is that of independent particles, without local fields or spin–orbit coupling. The free electrons' damping isn't calculated, but taken as 0.1 eV. The transitions between bands are smeared by 0.1 eV, and their lifetimes, which would smooth peaks and dips, are left out.", "A reflectance is a flat surface's at normal incidence, and the colour is that of its mirror reflection in daylight. They and ε are means over polarisations. The film is free-standing and has that mean ε, and the sunlight is AM1.5G. The sphere is far smaller than the wavelength, and a value for a range is a mean over photon energy.", "The lowest plasmon is taken as the first energy at which ε₁ rises through zero with an ε₂ under 2, or under 5 if that zero is sharp. The strongest peak of energy loss can lie far higher. Over 8 eV ε₁ often grazes zero, so the plasmon can be many eV wide, and another zero could have counted. Its energy hasn't been tested against measurement."], "structure": {"cell": {"a": 8.615, "b": 4.125, "c": 10.344, "beta": 87.07}, "sites": [["Sn", "2e", 0.1, 0.25, 0.1212], ["Sn", "2e", 0.3203, 0.25, 0.4371], ["Sn", "2e", 0.642, 0.25, 0.1374], ["As", "2e", 0.1318, 0.25, 0.858], ["Te", "2e", 0.6282, 0.25, 0.828], ["S", "2e", 0.6208, 0.25, 0.4017]], "relaxed_in": "r²SCAN+rVV10", "starting_structure": "a calculated one from the Alexandria database"}, "values": {"unscreened_plasma_energy_of_free_electrons_eV": 3.51, "least_unscreened_plasma_energy_over_polarisations_eV": 0.69, "polarisation_of_plasmon_and_onset": "in the direction in which the crystal conducts best", "lowest_plasmon_eV": 15.04, "interband_onset_eV": null, "reflectance_percent": {"450 nm": 50, "550 nm": 51, "633 nm": 52, "650 nm": 52}, "permittivity_at_633_nm": {"ε1": 4.1, "ε2": 18}, "interband_ε2": {"0.5 eV": 44, "0.75 eV": 11, "1 eV": 6.6, "1.25 eV": 8.4, "1.5 eV": 15, "2 eV": 18, "3 eV": 15, "5 eV": 7.0}, "colour_CIELAB": {"L*": 76, "a*": 1, "b*": 1, "C*": 1}, "sunlight_absorbed_by_an_opaque_piece_percent": 47, "daylight_through_a_10_nm_film_percent": 28, "width_of_hyperbolic_range_eV": 0.69, "absorption_of_a_small_sphere_in_water_um2_per_um3": {"400 to 700 nm": 14, "700 to 1350 nm": 5.6}, "mean_interband_ε2_from_800_to_2500_nm": 13}, "ground_state": {"method": "r²SCAN+rVV10", "program": "dft", "energy_above_hull_meV_per_atom": 112, "magnetic_order": "none"}, "notes_on_the_results": {"notes": ["The free electrons' plasma energy is 3.51 eV (4.6 along b, 3.9 along a and 0.7 perpendicular to the ab plane). The plasmon is given for light polarised in the direction in which the crystal conducts best. That polarisation's ε₁ first rises through zero at 1.23 eV, but with an ε₂ of 11 that is too damped to count as a plasmon. The lowest zero that is sharp, or has little loss, is the plasmon at 15.04 eV.", "Up to 8 eV, the mean ε₂ of the transitions between bands has a local peak of 19 at 1.8 eV. For light polarised in the direction in which the crystal conducts best, the ε₂ of the transitions between bands is already over 1 at 0.3 eV, the lowest energy that is looked at, so no onset is given. A clear window, in which it stays under 1 just above the plasmon, is looked for only where the plasmon lies under 5 eV.", "At 633 nm, by axis, ε is −2.6 + 19i along a, −1.3 + 22i along b and 16 + 14i along c. Depending on the polarisation, the reflectance runs from 43 to 56%, a contrast of 13 points.", "Between 0.5 and 5 eV, a small sphere of it in water absorbs with its most prominent peak at 1.15 eV, where its cross-section for each volume is 8.8 μm² per μm³ and ε is −3.4 + 9.0i for the polarisation that absorbs most. By 5 eV that cross-section has risen further, to 73. The sphere's plasmon needs ε₁ near −3.5 and a small ε₂.", "From 0.39 eV to 1.08 eV the crystal is hyperbolic: ε₁ is negative for one polarisation and positive for another, and in both larger in size than ε₂. The loss matters least at 0.76 eV, where ε is −45 + 17i perpendicular to the bc plane and 16 + 4.2i along c. Its lower end is set by the negative ε₁, and just beyond it ε is −174 + 184i along a. Its upper end is set by the negative ε₁, and just beyond it ε is −7.9 + 8.3i nearly perpendicular to the bc plane."]}, "run_times": {"this_property": ["r²SCAN+rVV10 single point with independent-particle optics (12 atoms, 160 k-points, 80-point k-mesh for the optics, 179 bands, k·p interpolation between the k-points): 57 s on 16 vCPUs (AMD EPYC)."]}}